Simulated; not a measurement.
{"formula": "PrCr2Al20", "space_group": "Fd-3m", "property": "magnetic ground state among collinear orders", "method": {"name": "r²SCAN", "program": "our DFT code", "known_error": "On metals of V to Ni other than oxides and halides in our tests, it told rightly whether a magnet has a net moment or is an antiferromagnet in 82 of 96, made strong magnets' net moments 14% too large on average, and gave moments to 13 of 22 that have no magnetic order. Its competing phases and elements may have used one too. Put on one zero, their energies agreed within 0.13 meV per atom in nine of ten, but about one magnetic run in fifty ended in another state."}, "notes": ["The moments are spins alone, and a site's is that within a sphere whose radius is about 0.4 of its atom's shortest bond.", "A label such as Al2 counts that element's sites, in the structure's order.", "The polarisation is averaged over about 0.1 eV.", "Moments that are too large can reverse the polarisation's sign, as they do in iron.", "Pr is calculated as trivalent, with its 4f electrons held in the core, so their moment and levels are left out. Its PAW file is pslibrary's, regenerated with an added f projector that was set by agreement with VASP.", "r²SCAN puts the magnetic metals Cr, Fe and Co too low in energy beside many of their compounds, so one that has been made can seem unstable, most of all where that element is among its competing phases.", "In our tests r²SCAN made most magnetic metals' net moments too large, a few by over half. A weak moment can be several times too large, and even a large one may not be real."], "caution": "Some of these results are doubtful; see the notes after them.", "values": {"magnetic_order_without_4f_moments": "ferromagnetic", "kind_of_order_is_decided_in_this_method": true, "net_moment_without_4f_moments_μB_per_formula_unit": 3.25, "magnetisation_without_4f_moments_T": 0.1, "site_moments_without_4f_moments_μB": {"Pr": 0.03, "Cr": 1.76, "Al2": -0.03}, "spin_polarisation_at_fermi_level_percent_without_4f_moments": 2, "list_of_orders": [{"order": "parallel spins", "energy_meV_per_magnetic_atom": 0}, {"order": "spins opposed in 1/4 of the Cr–Cr pairs at 5.10 Å", "energy_meV_per_magnetic_atom": 43}, {"order": "spins opposed in 1/3 of the Cr–Cr pairs at 5.10 Å", "energy_meV_per_magnetic_atom": 55}, {"order": "spins opposed in 2/3 of the Cr–Cr pairs at 5.10 Å", "energy_meV_per_magnetic_atom": 95}]}, "structure": {"origin_choice": 2, "cell": {"a": 14.418}, "sites": [["Pr", "8a", 0.125, 0.125, 0.125], ["Cr", "16d", 0.5, 0.5, 0.5], ["Al", "16c", 0, 0, 0], ["Al", "48f", 0.489, 0.125, 0.125], ["Al", "96g", 0.0579, 0.0579, 0.3276]], "relaxed_in": "r²SCAN", "starting_structure": "a measured one from the Crystallography Open Database"}, "ground_state": {"method": "r²SCAN", "program": "our DFT code", "energy_above_hull_meV_per_atom": 13}, "notes_on_the_results": {"notes": ["By their coarse meshes of k-points, the list's energies can be several meV off.", "This is the lowest state found from eight collinear starts. The list's distances and energies, per Cr, are from rougher runs with fewer k-points, on the structure relaxed from parallel spins. With the full k-points, and relaxed only where that promised a gain, the best other state lies 48 meV per Cr higher. The list leaves out the state without moments, which lies at +174."]}}